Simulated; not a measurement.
{"formula": "LiAgPtF6", "space_group": "P-31c", "property": "electric field gradients and quadrupole couplings", "method": {"name": "r²SCAN", "program": "dft", "known_error": "In our tests on 74 crystals, 83 quadrupole couplings of various elements lay typically 10% from the measured ones, and within 25% four times in five, though small ones can be far off."}, "notes": ["The gradients are for atoms at rest. Vzz is the tensor's principal value of largest size. A coupling is the size of eQVzz/h, for the isotope's tabulated quadrupole moment Q (Stone, IAEA, INDC(NDS)-0833, 2021).", "Spin–orbit coupling is left out, which can move the gradients at and beside Pt. In our tests it moved some heavy elements' by next to nothing, and Bi's in Bi₂Se₃ by over half.", "The remaining notes are on the crystal's structure and ground state.", "r²SCAN puts Cu's and Ag's filled d levels too high, so such a compound's gap is typically 1 to 2 eV too narrow, and can close."], "values": {"sites": {"Li": {"Vzz_1e21_V_per_m2": -0.013, "asymmetry": 0.0, "Vzz_axis": "along c", "isotope": "7Li", "quadrupole_coupling_size_MHz": 0.013, "highest_NQR_line_MHz": 0.006}, "Ag": {"Vzz_1e21_V_per_m2": -3.25, "asymmetry": 0.0}, "Pt": {"Vzz_1e21_V_per_m2": null}, "F": {"Vzz_1e21_V_per_m2": 20.8, "asymmetry": 0.23}}}, "structure": {"cell": {"a": 5.208, "c": 10.461}, "sites": [["Li", "2c", "1/3", "2/3", 0.25], ["Ag", "2b", 0, 0, 0], ["Pt", "2d", "2/3", "1/3", 0.25], ["F", "12i", 0.0118, 0.3619, 0.6475]], "relaxed_in": "r²SCAN", "starting_structure": "a calculated one from the Alexandria database"}, "ground_state": {"method": "r²SCAN", "program": "dft", "energy_above_hull_meV_per_atom": 10, "magnetic_order": "none"}, "notes_on_the_results": {"notes": ["In 10²¹ V/m², Vzz comes out as −1.41 (asymmetry 0.00) at Pt. That isn't given as a value, since it's what is left of large parts that cancel, on which our codes have disagreed."]}, "run_times": {"this_property": ["r²SCAN single point with electric field gradients (18 atoms, 196 k-points): 8 s on 4 vCPUs (AMD EPYC)."]}}